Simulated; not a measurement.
{"formula": "Co3Rh2Ga8", "space_group": "Cmmm", "property": "plasma frequency and Fermi velocity", "method": {"name": "r²SCAN", "program": "The DFT code and BoltzTraP2 26.3.1", "known_error": "In our tests on 28 metals, its plasma frequencies missed the measured ones by 13% in the median and were mostly too high, most of all in the magnets Fe and FeSn, at 1.7 and 2.6 times the measured."}, "notes": ["BoltzTraP2 interpolated the bands from 472 irreducible k-points. The sums over the Fermi surface are at 300 K, without spin–orbit coupling. The plasma frequency is Drude's, unscreened. All electrons are taken to have one mean free path λ, which isn't calculated. Correlations that make electrons heavier are left out.", "The remaining notes are on the crystal's structure and ground state.", "r²SCAN puts the magnetic metals Cr, Fe and Co too low in energy beside many of their compounds, so one that has been made can seem unstable, most of all where that element is among its competing phases."], "structure": {"cell": {"a": 8.005, "b": 11.67, "c": 4.033}, "sites": [["Co", "2a", 0, 0, 0], ["Co", "4h", 0.2392, 0, 0.5], ["Rh", "4i", 0, 0.2447, 0], ["Ga", "4j", 0, 0.1244, 0.5], ["Ga", "4j", 0, 0.3869, 0.5], ["Ga", "8p", 0.2366, 0.3832, 0]], "relaxed_in": "r²SCAN", "starting_structure": "a calculated one from the Alexandria database"}, "values": {"plasma_frequency_eV": 4.43, "rms_fermi_velocity_1e5_m_per_s": 5.27, "resistivity_times_mean_free_path_1e-16_ohm_m2": 14.0, "lowest_plasma_frequency_eV": 3.43, "highest_plasma_frequency_eV": 5.23, "resistivity_times_mean_free_path_along_best_axis_1e-16_ohm_m2": 10.3, "resistivity_times_mean_free_path_along_worst_axis_1e-16_ohm_m2": 21.7}, "ground_state": {"method": "r²SCAN", "program": "dft", "energy_above_hull_meV_per_atom": 65, "magnetic_order": "none"}, "notes_on_the_results": {"notes": ["The plasma frequency is 5.23 eV along c, 4.45 along a and 3.43 along b, with a root mean square of 4.43. On their own k-mesh, these sums have 0.39 states per eV and atom at the Fermi level.", "The resistivity times λ is 10.3 × 10⁻¹⁶ Ω m² along c, 14.0 along a and 21.7 along b, with a harmonic mean of 14.0."]}, "run_times": {"this_property": ["r²SCAN single point with band energies, 5 runs (13 atoms, 250 k-points): from 8 s (bands at 74 k-points) to 46 s (bands at 320 k-points) on 16 vCPUs, summing to 1.9 min.", "BoltzTraP2, band interpolation and Boltzmann transport, 3 runs (13 atoms, 9 bands): from 5 s (74 irreducible k-points) to 9 s (472 irreducible k-points) on 4 vCPUs, summing to 22 s.", "Together these used 31 vCPU-minutes."]}}